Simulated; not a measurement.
{"formula": "LuMoO4Br", "space_group": "P-1", "property": "refractive index and optical absorption", "method": {"name": "r²SCAN by independent particles, moved to HSE06's gap, without excitons, local fields, phonons or spin–orbit coupling", "program": "dft", "known_error": "In our tests on 54 crystals with direct gaps over 1.2 eV, it missed the refractive index measured below the gap by 3% on average, while Abbe numbers were about a quarter too high, and absorption near the edge was often only half the measured."}, "notes": ["r²SCAN puts lutetium's filled 4f level too high, so it may form the valence top here or mix into it, where a real crystal's doesn't.", "The onsets share the error of HSE06's gap. In our tests on 25 oxides of early transition metals to which it gave 2 to 4 eV, HSE06 missed the measured gap, mostly an edge of absorption, by 0.4 eV on average, and was usually too wide.", "Coordinates of k are in the reciprocal axes of the conventional cell.", "The remaining notes are on the crystal's structure and ground state.", "The gap in r²SCAN is typically 20 to 30% too narrow, by our tests."], "values": {"refractive_index_at_long_wavelengths": 2.05, "electronic_permittivity": 4.2, "refractive_index_at_589_nm": 2.11, "refractive_index_at_589_nm_by_polarisation": {"at 15° from b": 2.04, "at 21° from a": 2.12, "nearly perpendicular to the ab plane": 2.16}, "birefringence_at_long_wavelengths": 0.11, "birefringence_at_589_nm": 0.121, "abbe_number": 23, "onset_of_direct_absorption_at_1_per_μm_eV": 3.85, "onset_above_band_gap_eV": 0.83, "onset_of_direct_absorption_at_10_per_μm_eV": 4.33, "direct_absorption_at_589_nm_per_μm": 0, "efficiency_of_an_ideal_solar_cell_0.5_μm_thick_by_direct_absorption_percent": 0.5}, "structure": {"cell": {"a": 6.898, "b": 7.149, "c": 10.682, "alpha": 102.41, "beta": 108.07, "gamma": 95.56}, "sites": [["Lu", "2i", 0.1231, 0.3335, 0.2339], ["Lu", "2i", 0.1693, 0.0949, 0.7308], ["Mo", "2i", 0.2249, 0.8171, 0.1342], ["Mo", "2i", 0.2713, 0.582, 0.6269], ["O", "2i", 0.0893, 0.0093, 0.1859], ["O", "2i", 0.1546, 0.625, 0.1992], ["O", "2i", 0.1569, 0.7754, 0.7043], ["O", "2i", 0.1517, 0.7365, 0.9571], ["O", "2i", 0.1669, 0.5006, 0.4477], ["O", "2i", 0.2295, 0.3877, 0.6969], ["O", "2i", 0.4622, 0.3468, 0.331], ["O", "2i", 0.4932, 0.8952, 0.204], ["Br", "2i", 0.2345, 0.9881, 0.4776], ["Br", "2i", 0.3132, 0.2782, 0.0148]], "relaxed_in": "r²SCAN", "starting_structure": "a calculated one from the Materials Project"}, "ground_state": {"method": "r²SCAN", "program": "dft", "energy_above_hull_meV_per_atom": 0, "magnetic_order": "none"}, "notes_on_the_results": {"notes": ["Every transition is moved up by 0.76 eV, which makes the least direct gap 3.29 eV, as in HSE06. The band gap in HSE06 is 3.02 eV, and without phonons nothing is absorbed between the two.", "The transition across r²SCAN's least direct gap, at the zone-boundary point k = (0, 0, 0.5), is forbidden or nearly so: its Kane energy 2|p|²/m is under 0.01 eV. The first transition at that point whose mean Kane energy is 1 eV or more lies 2.34 eV higher.", "Direct absorption that is under 1 per μm, but can still matter in a thick piece, begins at the least direct gap of 3.29 eV.", "The polarisations' onsets lie close together: their spread, from where one reaches 1 per μm to where all do, is 0.07 eV.", "Up to 10 eV, the mean ε₂, smoothed by 0.1 eV, has peaks of 1.7 at 4.7 eV, 5.4 at 6.0 eV and 5.7 at 8.4 eV.", "Sunlight (AM1.5G) offers 1.8 mA/cm² above the band gap of 3.02 eV, of which a film 500 nm thick on a mirror, with no reflection at its front, absorbs 0.2 by direct transitions. With only the radiative loss of a perfect absorber with that gap, a film's efficiency would be 0.5%."]}, "run_times": {"this_property": ["HSE06 single point with band energies (28 atoms, 24 k-points, bands at 5 k-points): 47 s on 32 vCPUs (AMD EPYC).", "r²SCAN single point with independent-particle optics (28 atoms, 48 k-points, 277 bands, k·p interpolation between the k-points): 85 s on 16 vCPUs (AMD EPYC).", "r²SCAN single point with independent-particle optics (28 atoms, 48 k-points, 1 k-point for the optics, 88 empty bands): 38 s on 16 vCPUs (AMD EPYC).", "Together these used 58 vCPU-minutes."]}}